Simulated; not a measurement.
{"formula": "MnOs2O8", "space_group": "P-1", "property": "refractive index and optical absorption", "method": {"name": "r²SCAN+rVV10 by independent particles, moved to HSE06's gap, without excitons, local fields, phonons or spin–orbit coupling", "program": "dft", "known_error": "Our tests don't cover a spectrum that fails its checks."}, "notes": ["The remaining notes are on the crystal's structure and ground state.", "The crystal's structure is within 0.1 Å of space group C2/m.", "Without a U, the gap in r²SCAN+rVV10 of a compound with moments on an open d shell can be several times too narrow.", "r²SCAN+rVV10 can choose the wrong magnetic order, or give one to a crystal that really has none."], "caution": "Some of these results are doubtful; see the notes after them.", "values": {"refractive_index_at_589_nm": null, "onset_of_direct_absorption_at_1_per_μm_eV": null}, "structure": {"cell": {"a": 5.27, "b": 5.331, "c": 5.371, "alpha": 68.13, "beta": 85, "gamma": 84.95}, "sites": [["Mn", "1a", 0, 0, 0], ["Os", "2i", 0.2958, 0.6433, 0.6379], ["O", "2i", 0.1579, 0.3608, 0.8784], ["O", "2i", 0.1633, 0.8897, 0.3571], ["O", "2i", 0.2978, 0.8443, 0.8433], ["O", "2i", 0.36, 0.4027, 0.3995]], "relaxed_in": "r²SCAN+rVV10", "starting_structure": "a calculated one from the Open Quantum Materials Database"}, "ground_state": {"method": "r²SCAN+rVV10", "program": "dft", "energy_above_hull_meV_per_atom": 147, "magnetic_order": "antiferromagnetic", "kind_of_order_is_decided_in_this_method": false}, "notes_on_the_results": {"notes": ["The unshifted direct gap is under 0.15 eV. The dipoles grow as one over that gap, and a shift doesn't shrink them, so the absorption near the edge can be far too high. So none of the figures in these notes is given as a value.", "Optical spectrum by independent particles, in the DFT code with r²SCAN+rVV10, without excitons, local fields, phonons or spin–orbit coupling. Every transition is moved up by 0.99 eV, which makes the least direct gap 1.12 eV, as in HSE06. That is also its band gap, to within 0.02 eV.", "The transition across r²SCAN+rVV10's least direct gap is weak: its Kane energy 2|p|²/m is 0.19 eV, as a mean over polarisations. No transition at that point up to 3.0 eV higher has a mean Kane energy of 1 eV.", "Averaged over polarisations, absorption reaches 1 per μm (10⁴ cm⁻¹) at 1.12 eV, which is 0.01 eV above the band gap of 1.11 eV, and 10 per μm at 1.51 eV. At 589 nm (2.10 eV) it is 58 per μm.", "Some polarisation reaches 1 per μm at 1.12 eV, and at 1.40 eV all of them do, a spread of 0.28 eV. The first polarisation lies nearly perpendicular to the ab plane and the last at 21° from a, 82° apart.", "Up to 8 eV, the mean ε₂, smoothed by 0.1 eV, has peaks of 18 at 1.9 eV, 6.4 at 4.4 eV and 5.7 at 6.5 eV.", "With the ions held, the mean permittivity is 11.13 in the static limit, for a long-wave index of 3.34 and a birefringence of 1.209. At 589 nm the mean refractive index is 2.19 (2.15 at 43° from b, 2.33 at 49° from b and 2.64 at 38° from a), with a birefringence of 0.490. That photon's energy lies above the direct gap, so the index there is the real part of a complex one, and can change fast with the wavelength. The mean index doesn't rise from 656 nm to 486, where it is 3.82 and 1.38, so it has no Abbe number.", "Sunlight (AM1.5G) offers 43.9 mA/cm² above the band gap of 1.11 eV, of which a film 500 nm thick on a mirror, with no reflection at its front, absorbs 43.7. With only the radiative loss of a perfect absorber with that gap, the film's efficiency would be 33.1%.", "The shift exceeds the gap that it corrects, so the strength of the absorption near the edge is uncertain. In a magnet one shift for all transitions is crude, and those within an ion's own shell, which colour many such crystals, are missing. If p, d or f levels of Os form a band edge, spin–orbit coupling mixes them, which can brighten a weak or forbidden transition, though not one that parity forbids, and can shrink the spread between polarisations.", "HSE06 can hold up moments and open a false gap in a compound of a 4d or 5d metal that is really a metal, as many ruthenates and molybdates are.", "The remaining notes are on the crystal's structure and ground state.", "The crystal's relaxation began in space group P-3 with 11 atoms in the primitive cell, and didn't keep that symmetry.", "The magnetic order is undecided, since the states that were compared may fill their orbitals differently."]}, "run_times": {"this_property": ["HSE06 single point with band energies (22 atoms, 32 k-points, bands at 5 k-points, spin-polarised): 56 s on 16 vCPUs (AMD EPYC).", "r²SCAN+rVV10 single point with independent-particle optics (22 atoms, 147 k-points, 187 bands, k·p interpolation between the k-points, spin-polarised): 88 s on 16 vCPUs (AMD EPYC).", "r²SCAN+rVV10 single point with independent-particle optics (22 atoms, 147 k-points, 1 k-point for the optics, 56 empty bands, spin-polarised): 74 s on 16 vCPUs (AMD EPYC).", "Together these used 58 vCPU-minutes."]}}